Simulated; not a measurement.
{"formula": "In2BiAs", "space_group": "I-42d", "property": "surface energy and work function", "of": {"face": "(1 0 1)", "terminations": ["In, with As at 0.53 Å beneath it as cut", "Bi, with In at 0.71 Å beneath it as cut"]}, "method": {"name": "r²SCAN+rVV10 on a slab", "program": "dft", "known_error": "In our r²SCAN tests, work functions were 0.2 eV too low on average and up to 0.7 (37 faces of 16 crystals), and five elements' mean surface energies within 21% of measurement; compounds' are untested."}, "notes": ["The surface stress is rough: in our test on one face of a metal, it went from 0.8 to 1.9 N/m with the mesh and the thickness.", "The cut breaks 6.6 In–Bi (2.89 Å) and 2.2 In–As (2.65 Å) bonds per nm², for the two new faces together.", "The slab's two sides differ, so its energy and stress are their means, and any pair of numbers is in the order of the terminations.", "The slab is bare and stoichiometric. A learned potential (PET-OMat) chose its cut and starting positions, from which r²SCAN+rVV10 relaxed it, with its middle held. A reconstruction may have been missed, and no other thickness was tried.", "The values leave out spin–orbit coupling."], "caution": "Some of these results are doubtful; see the notes after them.", "structure": {"cell": {"a": 6.406, "c": 12.705}, "sites": [["In", "8d", 0.2818, 0.25, 0.125], ["Bi", "4a", 0, 0, 0], ["As", "4b", 0, 0, 0.5]], "relaxed_in": "r²SCAN+rVV10", "starting_structure": "a calculated one from the Alexandria database", "slab": {"atoms": 24, "thickness_A": 17.2, "surface_cell": {"a": 6.41, "b": 7.8, "gamma": 114.2}}}, "values": {"mean_surface_energy_J_per_m2": 0.74, "work_function_eV": [4.76, 4.36], "mean_tensile_surface_stress_averaged_over_directions_N_per_m": 1.1, "outer_atoms_move_out_from_slab_middle_A": [{"In": -0.61}, {"Bi": -0.03}]}, "ground_state": {"method": "r²SCAN+rVV10", "program": "dft", "energy_above_hull_meV_per_atom": 20, "magnetic_order": "none"}, "notes_on_the_results": {"notes": ["Relaxing forms new Bi–Bi bonds of 3.21 Å.", "It moves In atoms by up to 1.3 Å, so the values are of a face that has rearranged, and may no longer end as it was cut.", "Another cut of this face gives 0.64 J/m², as the mean of its two sides.", "The remaining notes are on the crystal's structure and ground state.", "The ground state's bands, in r²SCAN+rVV10, touch or overlap only slightly, and that functional can close a real gap."]}, "run_times": {"this_property": ["The learned potential PET-OMat, first guess at the structure, which DFT may not use (8 atoms): 14 s on 4 vCPUs (AMD EPYC).", "The learned potential PET-OMat, screening and relaxations of candidate slabs, 3 runs (at most 128 atoms): from 59 s (1 face) to 6.4 min (13 faces) on 16 vCPUs, summing to 8.5 min.", "r²SCAN+rVV10 relaxation in a fixed cell, 4 runs (cell with vacuum): from 43 s (16 atoms, 36 k-points, 5 steps) to 10 min (48 atoms, 18 k-points, 12 steps) on 16 vCPUs (Intel Xeon), summing to 14 min.", "r²SCAN+rVV10 single point, 7 runs: from 30 s (16 atoms, 81 k-points, cell with vacuum) to 5.0 min (48 atoms, 36 k-points, cell with vacuum) on 16 vCPUs, summing to 11 min.", "r²SCAN+rVV10 single point (8 atoms, 735 k-points): 60 s on 4 vCPUs (Intel Xeon 6975P-C).", "r²SCAN+rVV10 single point with band energies, 3 runs (cell with vacuum): from 73 s (16 atoms, 81 k-points, bands at 16 k-points) to 7.9 min (48 atoms, 36 k-points, bands at 17 k-points) on 16 vCPUs, summing to 11 min.", "Together these used 12 vCPU-hours.", "These runs were for 4 cuts of its faces together."]}}